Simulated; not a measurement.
{"material": "amorphous Mo₅₄B₄₀W₆", "nominal_atomic_percent": {"B": 40.0, "Mo": 54.0, "W": 6.0}, "how_its_cells_were_made": "The learned potential PET-MAD-S 1.6 cooled 6 melts of about 100 atoms (starting temperature 3600 to 4100 K) at 100 to 110 K/ps, with its pressure corrected to DFT's, to 45% of their starting temperature, and then to 300 K in a few ps. VASP, in r²SCAN at one k-point, without spin, then relaxed each glass's atoms and volume at 0 K. So fast a quench leaves more disorder than a real glass has, and the composition may really crystallise or unmix.", "cells": 6, "density": {"method": "The volume that VASP's r²SCAN gave after the learned potential's quench.", "known_error": "Against 31 measured amorphous metals it was 3% high on average, and its root-mean-square error in a change was 9%.", "g_per_cm3": 9.31}, "resistivity": {"method": "Calculated by the Kubo–Greenwood formula, in r²SCAN without spin, by our plane-wave PAW DFT code, at 500 eV on a shifted 3×3×3 mesh. The formula's delta function is broadened to a half-width of 0.1 eV at 1/e of its height. The cells' conductivities are averaged over the axes and then over the cells. The structure is VASP's relaxed one, with no thermal motion, so the temperature enters only by the Fermi function. Spin–orbit coupling, localisation beyond the cell, and a real sample's impurities, voids and surfaces are left out.", "known_error": "It narrowly missed our bar on 93 measured amorphous metals with under 40% of Mn, Fe and Co. It was about 10% low on average, and the root-mean-square error of the logarithm was 26% (32% among films), against 53% for one constant. By a split made afterwards, the 71 that are based on transition metals give 21% against 28%, with 83% of clearly different pairs in the right order, where our bar is 85%. All ten that measure over 300 µΩ cm came out at 0.4 to 0.7 of that. Only one of the 93 held nitrogen, and none was a boride or phosphide of an early transition metal.", "numerical_tests": "In tests on other cells, a 4×4×4 mesh moved seven resistivities by −2 to +7%. In PBEsol, 200 atoms moved three glasses' by about 1%, and raised a better conductor's by 19%. Our own sum on VASP's matrix elements agreed within 3% in three cells, in r²SCAN and PBEsol.", "cautions": ["Some of these results are doubtful; see the notes after them."], "at_300_k_microohm_cm": 155.0, "its_standard_error_over_the_cells": 3.0, "by_cell_microohm_cm": {"1": 162.0, "2": 150.0, "3": 157.0, "4": 161.0, "5": 146.0, "6": 155.0}, "at_other_broadenings_microohm_cm": {"0.05 eV": 158.0, "0.2 eV": 151.0, "0.4 eV": 142.0}, "notes_on_the_results": {"cautions": ["In cells 1, 5 and 6, the program found no broadening at which the conductivity is level at 300 K.", "Among the checked alloys that were calculated at 100 to 200 µΩ cm, one constant did as well as this method (22%), so a small difference from another such alloy may not be real."]}}, "thermal_conductivity": {"method": "The electrons' part is from the same Kubo–Greenwood sums, in r²SCAN without spin, by our plane-wave PAW DFT code. The vibrations' part is by the harmonic theory of Allen and Feldman, in r²SCAN without spin, by our plane-wave PAW DFT code. That relaxed the atoms of cells 1 and 2 again, and found the force constants by perturbation theory, at 500 eV and Γ with the levels smeared by 0.2 eV. They were interpolated to 4×4×4 wavevectors, and the theory's delta function was given a standard deviation of 0.77 meV. The structure is frozen at every temperature. Anharmonicity and the long free paths of sound waves are left out.", "known_error": "It failed our check on 17 totals from laboratories, with a root-mean-square error of the logarithm of 44%, against 42% for a guess from one resistivity for all. Without one paper's three Fe–Sn films, whose values are indirect, those are 27 and 39%. By a split made afterwards, the seven non-magnetic ones, all bulk glasses of Zr or Pd, give 9 and 15%, but are too few to judge by. The electrons' part has the resistivity's error. In five non-magnetic glasses the vibrations' part was 0.4 to 0.8 of what the measured total leaves after the Wiedemann–Franz law. Only room temperature was compared.", "cautions": ["Some of these results are doubtful; see the notes after them."], "total_at_300_k_w_per_m_k": 5.38, "electrons_part_at_300_k_w_per_m_k": 4.75, "their_lorenz_number_v2_per_k2": 2.45e-08, "vibrations_part_at_300_k_w_per_m_k": 0.64, "total_by_temperature_w_per_m_k": {"100 K": 2.04, "150 K": 2.91, "200 K": 3.74, "250 K": 4.56, "300 K": 5.38, "400 K": 7.05, "500 K": 8.72, "600 K": 10.4}, "notes_on_the_results": {"cautions": ["In cell 1, some interpolated modes away from Γ are imaginary, and are left out."]}}, "thermopower": {"method": "The same Kubo–Greenwood sums, in r²SCAN without spin, by our plane-wave PAW DFT code.", "known_error": "It isn't converged in the mesh or the broadening, and halving or doubling that flipped its sign in about a third of 270 alloys. In three papers' nine glasses, eight of them based on Ca or Ga, its sign was right, and its root-mean-square error was 4 µV/K, against 6 for guessing zero. It didn't follow their changes with composition.", "at_300_k_microvolt_per_k": -2.6, "its_standard_error_over_the_cells": 0.4, "at_other_broadenings_microvolt_per_k": {"0.05 eV": -4.2, "0.2 eV": -2.4}}, "density_of_states": {"method": "Our sums over the same levels, in r²SCAN without spin, by our plane-wave PAW DFT code, each broadened by exp(−x²/s²) with s = 0.15 eV, and counting both spins.", "known_error": "It wasn't checked against measurements. A measured Sommerfeld coefficient is larger than the bare one, by the electrons' coupling to vibrations and spins.", "at_the_fermi_level_per_ev_and_atom": 0.47, "bare_sommerfeld_coefficient_mj_per_k2_and_mole_of_atoms": 1.1, "by_depth_below_the_fermi_level_per_ev_and_atom": {"0.5 eV": 0.51, "1 eV": 0.57, "1.5 eV": 0.62, "2 eV": 0.71, "2.5 eV": 0.76, "3 eV": 0.81, "3.5 eV": 0.8, "4 eV": 0.78, "4.5 eV": 0.69, "5 eV": 0.55, "5.5 eV": 0.44, "6 eV": 0.35, "6.5 eV": 0.21, "7 eV": 0.17, "7.5 eV": 0.18, "8 eV": 0.14}}, "thermodynamics": {"method": "Our harmonic sums over the modes of cells 1 and 2, in r²SCAN without spin, by our plane-wave PAW DFT code, at constant volume and with no part for electrons or spins.", "known_error": "They weren't checked against measurements. They leave out anharmonicity, expansion, the glass transition and the configurational entropy.", "heat_capacity_j_per_g_k": {"100 K": 0.143, "150 K": 0.202, "200 K": 0.243, "250 K": 0.273, "300 K": 0.295, "400 K": 0.322, "500 K": 0.337, "600 K": 0.347}, "vibrational_entropy_at_300_k_j_per_k_and_mole_of_atoms": 22.3, "zero_point_energy_mev_per_atom": 60.7}, "run_times": ["r²SCAN ground state and Kubo–Greenwood sums in our DFT code, 6 runs (100 atoms): 117 to 135 s each on 16 vCPUs (AMD EPYC).", "r²SCAN relaxation, perturbation theory and Allen–Feldman sums in our DFT code, 2 runs (100 atoms): 413 to 480 s each on 16 vCPUs (AMD EPYC)."]}